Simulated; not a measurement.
{"step": "Ir(acac)3* + O* → Ir(acac)2* + CH3C(O)2CHC(CH3)O*", "abbreviations": {"acac": "acetylacetonate, C5H7O2"}, "face": "Ir(100)", "about": "Part of a network of reactions for the thermal atomic layer deposition of Ir on itself. The slab was cut from the crystal at rev-vdW-DF2's lattice (a = 3.859 Å), and is 7.7 Å thick, with its lowest 60% of atoms held. In rev-vdW-DF2 its surface energy is 22% above that of the lowest face that was tried, (111). In rev-vdW-DF2's tests of this slab with Cl, CO and an adatom, a finer k-mesh than the energies' moved an energy of adsorption by up to 0.009 eV (0.5%), a wider cell (where the site was the same) by 0.02 eV (0.9%), and more held layers by 0.06 eV (3.3%), where the percentages are of those energies' mean size. This face is as it was cut. A real clean Ir(100) takes on a denser, nearly hexagonal top layer, which many adsorbates undo, and which wasn't calculated.", "method": "Plane-wave PAW DFT in our DFT code. rev-vdW-DF2 made the structures and vibrations, from starts that learned potentials proposed, and r²SCAN+rVV10, optB88-vdW and RPBE are single points on those structures. optB88-vdW is close kin to rev-vdW-DF2, so their agreement shows little, and RPBE has no dispersion, so it binds large fragments too weakly. A star marks what is adsorbed. Each fragment is alone in its cell on a clean face, where a film that grows is crowded and rough. Energies are electronic, with no zero-point energy unless they say so. The slab is Ir125, with its lowest 75 atoms held, in a cell of 1.86 nm² by 27.5 Å, with a dipole correction. Its k-mesh is 2×2 shifted for structures and 3×3 shifted for energies, which are extrapolated from a Gaussian smearing of 0.2 eV. Each energy had a search for lower electronic states. rev-vdW-DF2's also tested for a magnet, and the other methods have spin only where it found one. Wavenumbers are with the slab held still, so by the reduced mass the stretch of a bond to one of its atoms is too low, by up to about half where that atom is much the lighter. Reactants and products are each at their lowest found, and apart, from runs that aren't among those timed here. For a metal complex that any cycle doses, a whole silane, H2, O2, O3 and N2O, that is only among the forms in which it lands from the gas. Atoms count as bonded within 1.22 times the sum of their covalent radii plus 0.1 Å, and hollows of different stacking aren't told apart.", "search": "The learned potential PET-MAD began 64 scans, and refined the lowest. Another learned potential climbed from 32 copies of the lowest tops. DFT tried 2 of the lowest paths, and a lower one may exist. Moves between sites and conformers are taken to be faster than the step. One calculator jumped between all these structures, which is the likely cause of any warning on its trajectory's energy.", "known_errors": ["Against 15 barriers of small molecules on Ru, Rh, Ir and NiAl, derived from measurements (three are those of functionals that match molecular beams, one of them RPBE), the mean absolute error was 0.41 eV (46% of the mean size) in rev-vdW-DF2, 0.50 (55%) in r²SCAN+rVV10, 0.35 (39%) in optB88-vdW and 0.16 (18%) in RPBE. On average rev-vdW-DF2 put the 7 from the gas 0.56 eV (77%) too low, the 5 splittings on the surface 0.29 eV (31%) too low and the 3 recombinations 0.28 eV (22%) too high. In rev-vdW-DF2, 29 differences between them of over 0.2 eV (0.87 on average) were 58% off, and 86% had the right sign. So rev-vdW-DF2 missed our pass mark (0.2 eV and 25%, with differences under 50% off and 85% right in sign). RPBE met it. Trends between faces are barely tested. No measured case had a halogen, a precursor or a large ligand, or was on Mo or a silicide.", "In all 26 whole reactions that were checked against tabulated enthalpies (of metal halides, carbonyls and RuO₄), all four methods put the way from the gaseous precursor to the film too far uphill, by a mean 1.6 to 1.9 eV a molecule (47% to 57% of the mean size). Their spread doesn't show this error, and how it's shared among the steps is unknown.", "A random 162 steps were searched again on PET-MAD alone, about three times as hard and from another seed. In rev-vdW-DF2 its top was over 0.1 eV lower (about 14% of a typical barrier) in 24, and that much higher in 11. Only 10 of the lower ones were converged saddles that lead to the products, and those were at most 0.5 eV lower.", "As a test of the program alone, VASP made r²SCAN+rVV10 single points on the same structures for 1099 steps of smaller fragments without spin. Its barriers differed from our DFT code's by a mean 0.004 eV (0.6% of their mean size), and by at most 0.03."], "outcome": "The top is a saddle that was converged on DFT's forces, with a negative curvature along its mode. DFT relaxations from its two sides gave the structures before and after it. Those could stop at 0.05 eV/Å, so either may be a shelf and no true minimum. It's the highest point of a path of several stages, not all of which DFT followed.", "top_above_the_reactants_eV": {"rev-vdW-DF2": 1.53, "r²SCAN+rVV10": 1.55, "optB88-vdW": 1.48, "RPBE": 1.76, "range": "0.28 eV, 18% of their mean size (0.07 eV without RPBE)"}, "reaction_energy_eV": {"rev-vdW-DF2": -1.99, "r²SCAN+rVV10": -2.26, "optB88-vdW": -1.7, "RPBE": -0.83, "range": "1.43 eV, 84% of their mean size (0.56 eV without RPBE)", "signs": "agree"}, "rates": {"about": "By transition-state theory, at kT/h over the highest in free energy of the top and the two sides, with no tunnelling, diffusion or count of equivalent paths. Where two fragments meet, a constant is per site, and is to be multiplied by both coverages. The adsorbate's atoms vibrate harmonically on a rigid slab, with imaginary modes and those under 50 cm⁻¹ raised to that, which understates the entropy of what is loosely bound.", "°C": [200, 300, 400], "forward": {"rev-vdW-DF2_zero_point_change_to_the_top_eV": -0.03, "rev-vdW-DF2_prefactor_over_the_top_at_300_°C_per_s": "1.8e+13", "log10_rate_constant_per_s": {"rev-vdW-DF2": [-2.8, 0.1, 2.1], "r²SCAN+rVV10": [-3.0, -0.1, 1.9], "optB88-vdW": [-2.2, 0.5, 2.5], "RPBE": [-5.3, -2.0, 0.3], "range": [3.1, 2.5, 2.2], "range_without_RPBE": [0.8, 0.6, 0.6]}}, "backward": {"rev-vdW-DF2_zero_point_change_to_the_top_eV": 0.09, "rev-vdW-DF2_prefactor_over_the_top_at_300_°C_per_s": "1.4e+15", "log10_rate_constant_per_s": {"rev-vdW-DF2": [-23.4, -16.6, -11.9], "r²SCAN+rVV10": [-26.4, -19.1, -14.0], "optB88-vdW": [-19.8, -13.7, -9.4], "RPBE": [-13.6, -8.5, -5.0], "range": [12.8, 10.6, 9.0], "range_without_RPBE": [6.6, 5.4, 4.6]}}}, "in_rev-vdW-DF2": {"apart": {"Ir(acac)3*": "C to 1 Ir (×4); O to 1 Ir (×2)", "O*": "O to 2 Ir", "Ir(acac)2*": "Ir to 4 Ir; C to 1 Ir (×4); O to 1 Ir; O to 2 Ir", "CH3C(O)2CHC(CH3)O*": "C to 1 Ir (×2); O to 2 Ir (×2); O to 1 Ir"}, "along_the_path": {"before": {"eV_against_the_top_on_the_structures_mesh": -1.57, "parting_Ir1–O43_Å": 2.01, "forming_C34–O44_Å": 3.52, "bonded": "C to 1 Ir (×4); O to 1 Ir (×2); O to 2 Ir"}, "top": {"eV_against_the_top_on_the_structures_mesh": 0.0, "parting_Ir1–O43_Å": 2.06, "forming_C34–O44_Å": 2.75, "bonded": "C to 1 Ir (×4); O to 1 Ir (×2); O to 2 Ir"}, "after": {"eV_against_the_top_on_the_structures_mesh": -1.34, "parting_Ir1–O43_Å": 2.04, "forming_C34–O44_Å": 1.49, "bonded": "Ir to 1 Ir; C to 1 Ir (×4); O to 1 Ir (×2); O to 2 Ir"}}, "at_the_top": {"bonds_to_the_slab_Å": {"C20–Ir(s)": [2.11], "O21–Ir(s)": [2.15], "C22–Ir(s)": [2.24], "C24–Ir(s)": [2.5], "O35–Ir(s)": [2.09], "C36–Ir(s)": [2.19], "O44–Ir(s)": [1.94, 1.94]}, "own_bonds_Å": {"C2–C6": 1.5, "Ir1–O7": 2.02, "C6–O7": 1.28, "C6–C8": 1.41, "C8–C10": 1.39, "C10–C11": 1.5, "Ir1–O15": 2.01, "C10–O15": 1.3, "C16–C20": 1.52, "Ir1–O21": 2.04, "C20–O21": 1.42, "C20–C22": 1.5, "C22–C24": 1.45, "C24–C25": 1.51, "Ir1–O29": 2.0, "C24–O29": 1.3, "C30–C34": 1.5, "C34–O35": 1.29, "C34–C36": 1.48, "C36–C38": 1.46, "C38–C39": 1.5, "Ir1–O43": 2.06, "C38–O43": 1.26}, "bader_charge_e": -0.95, "bader_charges_e": {"Ir1": 1.39, "C2": 0.02, "C6": 0.75, "O7": -1.04, "C8": -0.04, "C10": 0.69, "C11": 0.03, "O15": -1.01, "C16": 0.03, "C20": 0.4, "O21": -0.95, "C22": -0.11, "C24": 0.69, "C25": 0.02, "O29": -1.04, "C30": 0.02, "C34": 0.73, "O35": -1.05, "C36": -0.11, "C38": 0.81, "C39": 0.01, "O43": -1.09, "O44": -0.8}, "work_function_eV": {"clean": 5.81, "with_it": 4.03}, "d_band_centre_of_the_bonded_atoms_when_clean_eV": -2.03, "largest_move_of_a_slab_atom_Å": 0.14, "wavenumbers_cm-1": "169i 19 22 46 52 65 72 78 83 86 96 98 125 130 139 157 168 177 184 196 209 216 218 225 229 231 239 244 255 272 277 280 291 298 349 352 395 412 426 436 439 444 453 490 500 510 516 535 548 553 597 623 633 640 643 685 704 771 785 831 861 874 913 925 940 945 948 964 984 989 1001 1002 1006 1011 1012 1013 1015 1018 1051 1144 1145 1183 1192 1197 1258 1296 1326 1332 1336 1341 1349 1350 1364 1368 1386 1390 1396 1398 1404 1406 1414 1415 1417 1422 1422 1426 1427 1445 1500 1505 1533 2901 2906 2926 2929 2951 2953 2979 2995 2999 2999 3001 3008 3008 3013 3015 3018 3024 3054 3055 3070 3110", "structure_Å": "Ir1 0.00 0.00 3.01; C2 3.24 1.08 5.58; H3 4.05 0.71 4.94; H4 3.47 0.86 6.63; H5 3.19 2.17 5.43; C6 1.95 0.44 5.14; O7 1.49 0.90 4.04; C8 1.36 -0.57 5.92; H9 1.86 -0.83 6.85; C10 0.18 -1.26 5.64; C11 -0.37 -2.26 6.61; H12 -1.39 -1.97 6.91; H13 -0.45 -3.25 6.12; H14 0.26 -2.35 7.50; O15 -0.56 -1.13 4.58; C16 -2.62 -2.87 2.95; H17 -3.59 -2.41 2.71; H18 -2.35 -2.62 3.99; H19 -2.72 -3.96 2.85; C20 -1.55 -2.34 2.01; O21 -1.54 -0.92 2.03; C22 -0.22 -3.03 2.08; H23 -0.37 -4.10 2.24; C24 1.08 -2.60 2.55; C25 2.05 -3.64 3.07; H26 1.86 -4.63 2.63; H27 3.08 -3.34 2.84; H28 1.93 -3.68 4.17; O29 1.43 -1.39 2.84; C30 0.44 4.16 3.48; H31 -0.17 5.06 3.59; H32 0.47 3.60 4.44; H33 1.47 4.43 3.22; C34 -0.13 3.21 2.47; O35 0.65 2.24 2.10; C36 -1.58 3.13 2.22; H37 -2.08 4.09 2.42; C38 -2.24 2.09 3.01; C39 -3.69 2.26 3.39; H40 -4.16 3.09 2.84; H41 -4.23 1.33 3.18; H42 -3.75 2.45 4.47; O43 -1.65 1.11 3.54; O44 -0.61 5.66 1.33; Ir(s) -1.97 -2.80 0.00; Ir(s) -1.96 -0.07 0.10; Ir(s) 0.77 -2.81 0.08; Ir(s) 0.80 2.66 0.06; Ir(s) -2.00 2.69 0.12; Ir(s) -2.06 5.45 0.06; Ir(s) 0.86 5.45 0.09"}}, "notes": ["Ir(acac)3* is taken as it lands from the gas, with no full bond from its Ir to the slab. A form with one may be much lower, and may be the one in which it lands on another face.", "Whatever has over nine atoms other than H is in a wider cell than the rest. Each energy is taken against its own cell's clean slab."], "run_times": ["a search for a fragment's poses with the learned potential PET-MAD (168 atoms): 1,965 s on 16 vCPUs (AMD EPYC).", "a search for a step's saddles with the learned potential PET-MAD (169 atoms): 12,247 s on 16 vCPUs (Intel Xeon).", "rev-vdW-DF2 search for a saddle and its ends in our DFT code, with the learned potential PET-MAD choosing the steps (169 atoms): 9,217 s on 16 vCPUs (Intel Xeon).", "rev-vdW-DF2 relaxation of a slab in our DFT code (125 atoms): 186 s on 16 vCPUs (Intel Xeon).", "a run of our DFT code that needed more memory, 2 runs (125 to 169 atoms): 325 to 365 s each on 16 vCPUs (Intel Xeon).", "rev-vdW-DF2 single point on a slab in our DFT code, with a search for lower electronic states, 2 runs (125 to 169 atoms): 469 to 1,316 s each on 32 vCPUs (AMD EPYC, Intel Xeon).", "r²SCAN+rVV10 single point on a slab in our DFT code, with a search for lower electronic states, 2 runs (125 to 169 atoms): 524 to 738 s each on 16 vCPUs (AMD EPYC).", "optB88-vdW single point on a slab in our DFT code, with a search for lower electronic states, 2 runs (125 to 169 atoms): 178 to 341 s each on 16 vCPUs (AMD EPYC, Intel Xeon).", "RPBE single point on a slab in our DFT code, with a search for lower electronic states, 2 runs (125 to 169 atoms): 165 to 238 s each on 16 vCPUs (AMD EPYC, Intel Xeon).", "rev-vdW-DF2 single point on a slab in our DFT code, with a search for lower electronic states (125 atoms): 92 s on 16 vCPUs (AMD EPYC).", "searches for saddles and their ends with a learned potential, and not DFT (169 atoms): 14 s on one shared H100.", "rev-vdW-DF2 force constants of an adsorbate by finite differences in our DFT code, 8 runs (169 atoms): 1,509 to 6,386 s each on 16 vCPUs (AMD EPYC, Intel Xeon)."]}